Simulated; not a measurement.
{"formula": "TlAgSe2", "space_group": "P6_3/mcm", "property": "relaxed structure and ground state", "method": {"name": "PBEsol", "program": "dft", "in_general": "The crystal is relaxed with density functional theory in a plane-wave PAW code, using PBEsol, a GGA functional, with spin. DFT starts from a learned potential's guess (PET-MAD or PET-OMat) where that lies near the starting structure, and from the starting structure too where the guess goes far. A few collinear magnetic orders are tried wherever a moment survives, and the relaxation keeps the starting symmetry unless such an order lowers it. All this is at 0 K, for perfectly ordered crystals, without zero-point energy, spin–orbit coupling, a Hubbard U or long-range dispersion forces."}, "caution": "Some of these results are doubtful; see the notes after them.", "values": {"volume_Å3_per_atom": 27.27, "density_g_per_cm3": 7.16, "formation_energy_eV_per_atom": 0.101, "band_gap_eV": 0.0, "magnetic_order": "none"}, "structure": {"cell": {"a": 10.153, "c": 7.331}, "sites": [["Tl", "2a", 0, 0, 0.25], ["Tl", "4c", "1/3", "2/3", 0.25], ["Ag", "6g", 0.2876, 0, 0.25], ["Se", "12i", 0.2024, 0.4048, 0]], "relaxed_in": "PBEsol", "starting_structure": "a measured one from the Crystallography Open Database", "before_relaxation": {"space_group": "P-31m", "cell": {"a": 9.7, "c": 8.25}, "sites": [["Tl", "2e", 0, 0, 0.242], ["Tl", "4h", "1/3", "2/3", 0.242], ["Ag", "6k", 0.35, 0, 0.242], ["Se", "6i", 0.142, 0.858, 0], ["Se", "6j", 0.142, 0.858, 0.5]]}}, "measured": ["The calculation began from the structure of COD 1509541 (Kristallografiya 10 199 1965)."], "notes_on_the_results": {"notes": ["Relaxed TlAgSe₂: space group P6_3/mcm, 24 atoms in the primitive cell, 27.27 Å³ per atom, 7.16 g/cm³", "The crystal began in space group P-31m with 24 atoms in the primitive cell, and ended within 0.03 Å of this higher symmetry.", "Neighbours: Tl1 has 3 Ag at 2.92 Å and 2 Tl at 3.67 Å. Tl2 has 6 Se at 2.94 Å [TlSe₆ trigonal prism]. Ag has 4 Se at 2.56 Å and 1 Tl at 2.92 Å [AgSe₄, all to one side, with angles of 88, 91 and 173°]. Se has 2 Ag at 2.56 Å (132° apart) and 2 Tl at 2.94 Å.", "DFT ends in this structure both from the starting structure and from a learned potential's guess.", "Formation energy: 0.101 eV per atom, from hcp Tl (space group P6_3/mmc), fcc Ag (space group Fm-3m) and trigonal Se (space group P3_121).", "Magnetism: no moments. No lower state came from starting with parallel spins.", "Band gap (PBEsol): none, so it is a metal. The density of states at the Fermi level, averaged over about 0.1 eV, is 0.61 per eV per atom."], "on_the_method": {"caveats": ["This structure dates from 1965 and is probably wrong: it has flat rings of six Se, and most of its Tl has no bond to Se."]}}, "run_times": {"this_calculation": ["The learned potential PET-MAD, first guess at the structure, which DFT may not use (24 atoms): 13 s on 4 vCPUs (AMD EPYC).", "PBEsol single point, 3 runs (24 atoms): from 22 s (80 k-points, light settings) to 68 s (24 k-points, spin-polarised) on 4 vCPUs (Intel Xeon), summing to 2.4 min.", "PBEsol single point, 2 runs (24 atoms, 80 k-points, spin-polarised, light settings): 9 to 16 s each on 16 vCPUs.", "PBEsol relaxation, 4 runs (24 atoms): from 9 s (36 k-points, 2 steps) to 23 s (36 k-points, 11 steps) on 16 vCPUs (AMD EPYC), summing to 73 s.", "PBEsol single point with band energies (24 atoms, 96 k-points, bands at 55 k-points): 21 s on 16 vCPUs (AMD EPYC).", "Together these used 42 vCPU-minutes."]}}